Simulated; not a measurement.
{"material": "amorphous SiO₂/largely crystalline HfO₂ with an oxide layer of 75% Sm and 25% Al", "family": "dipole layers between amorphous silica and largely crystalline hafnia", "design": {"dopant": "Sm", "codopant": "Al", "share": 25}, "added_cations_1e14_per_cm2": {"Al": 1.81, "Sm": 5.44}, "method": "Learned potentials made this structure. NEP89 quenched the two films, and PET-MAD relaxed them, and then, with every mass set to 25 u, melted the middle of the stack at 5000 K, held it at 3200 K for 4.5 ps, cooled it to 1400 K in 9 ps and then to 100 K, and relaxed it. r²SCAN in our DFT code at 500 eV (PAW, Γ point, dipole correction) then relaxed it for up to 12 steps, towards 0.12 eV/Å. Atoms tagged 0 stayed where the potentials put them, and those tagged 2 moved as one body. The undoped stacks' and crystalline oxides' values were calculated beforehand in our DFT code, with the same PAW files. A threshold shift is the vacuum step of a blank, which is the same stack with a layer of HfO₂, less this stack's. The learned potential is poor for open 4f shells, so it melted Y in place of Sm, and only the DFT relaxation tells the two apart. There Sm is trivalent, with its 4f electrons held in the core, so their levels are left out of the gap.", "check_against_measurements": "This method missed its check: for six elements, differences between mean shifts were 0.32 V off, where 0.25 was allowed and predicting no change gives 0.44. That supports a large change's direction, and not its size. The other quantities are unchecked. Measured with Al alone, in other stacks: +40 mV for each 10¹⁴/cm² (Suarez-Segovia et al., IEEE Electron Device Letters), and +0.12 V for 0.56 nm of its oxide (Zheng et al., IEEE Transactions on Electron Devices, 2022). No measured shift was compared for Sm.", "limits": "There is no silicon channel, gate metal or fixed charge, and the layer was put at the interface by hand. The potentials have no explicit long-range electrostatics. PET-MAD's energies favour large dipoles more than r²SCAN's do, so it probably exaggerates differences between layers. The slab's free faces can set its gap. The melt's height is fixed by an assumed volume for each oxide, which the added thickness mostly repeats.", "note": "This is one small glass. Its step scatters from glass to glass by 0.6 to 1.2 V, depending on the layer, so only the mean of many is a prediction. A state's shares are as our DFT code divides it among the atoms, and another division would give other shares.", "caution": "Some of these results are doubtful; see the notes after them.", "zero_of_the_shifts": "The blank only adds HfO₂ to HfO₂, which should shift nothing, yet its vacuum step lies 0.26 ± 0.05 V from that of the stack with no layer, for an unknown cause. So the zero of these shifts is unsure by about that much, and those from the blank were mostly more negative than the measured ones.", "threshold_shift_of_all_cells_V": {"mean": -0.41, "standard_error": 0.08, "cells": 128, "mean_from_the_stack_with_no_layer": -0.145}, "r2SCAN": {"vacuum_step_hafnia_less_silica_eV": 1.559, "slab_gap_eV": 2.694, "highest_filled_state_shares": {"O": 0.95, "Si": 0.0, "Hf": 0.05, "Al": 0.0, "Sm": 0.0}, "lowest_empty_state_shares": {"O": 0.69, "Si": 0.27, "Hf": 0.0, "Al": 0.0, "Sm": 0.04}, "threshold_shift_V": -3.186, "largest_force_left_eV_per_angstrom": 0.085, "dopants": {"Al": {"effective_coordination_number": 4.43, "oxygen_bond_angstrom": 1.818, "share_of_its_oxygens_on_Si": 0.22, "share_of_its_oxygens_on_Hf": 0.78}, "Sm": {"effective_coordination_number": 5.76, "oxygen_bond_angstrom": 2.344, "share_of_its_oxygens_on_Si": 0.35, "share_of_its_oxygens_on_Hf": 0.71}}, "Si_O_Si_bridges": 41, "oxygens_on_one_Si": 14, "O_O_bonds": 0}, "structure_from_the_learned_potentials": {"cell_angstrom": [10.5, 10.5, 29.0], "elements": "O O O Si O Si Si Si O O O O O O Si O Si Si O O O O O O Si O Si O O Si Si Si O Si O O O Si Si O O O O O O O O Si O O O Si O Si O O O O O O Si O Si O Si O Si O Si O Si O O O O O O O Hf O O O O O O Hf Hf Hf O Hf O Hf O O Hf O O O O O O O O O O Hf O O Hf O O O O Hf O Hf Hf O O O O Hf O Hf O O Hf O O O Hf Hf O O Hf Hf Hf Hf O Hf Hf O O Hf Al O Sm Sm Sm O O O Al O O Sm O O Sm Sm O O O O", "tags": "10100011111111100111100011000101010111110011101110101110000000100111000011211211212212221111122212121121122211221111222221211221111121222221222111111111111111111111", "positions_angstrom": [[5.513, 7.39, 11.455], [4.009, 0.845, 5.78], [1.057, 1.475, 11.0], [4.506, 9.771, 5.894], [3.148, 3.468, 6.247], [2.521, 4.906, 6.843], [3.789, 4.916, 9.741], [8.765, 2.987, 9.216], [5.166, 9.197, 13.658], [1.055, 5.435, 14.457], [10.117, 2.33, 13.052], [9.783, 9.616, 12.103], [2.993, 5.735, 10.978], [9.274, 5.566, 12.989], [6.842, 2.112, 11.197], [4.399, 2.02, 8.14], [7.486, 9.611, 6.086], [4.636, 1.047, 9.546], [2.862, 1.184, 12.871], [3.251, 0.486, 10.16], [7.414, 8.735, 12.373], [7.993, 0.663, 5.945], [10.472, 0.589, 6.329], [8.596, 8.468, 5.672], [5.979, 8.026, 12.905], [7.742, 6.269, 10.379], [9.773, 7.464, 6.227], [3.448, 8.718, 5.183], [9.188, 4.302, 8.357], [2.34, 0.579, 11.502], [3.411, 1.947, 6.842], [10.438, 6.394, 13.861], [0.634, 7.739, 5.338], [0.263, 2.688, 11.678], [2.069, 1.305, 7.5], [1.865, 9.52, 11.757], [3.338, 3.848, 13.154], [8.29, 9.654, 11.394], [2.724, 4.281, 11.762], [7.314, 2.882, 9.832], [2.666, 6.396, 6.135], [0.243, 10.16, 8.725], [8.575, 9.153, 9.853], [3.299, 3.486, 10.4], [1.081, 4.128, 11.746], [9.349, 5.873, 6.155], [5.677, 10.235, 9.5], [0.554, 8.64, 11.764], [0.23, 7.918, 10.27], [8.902, 1.745, 8.223], [5.324, 1.81, 10.807], [9.834, 4.478, 6.868], [5.368, 5.175, 9.934], [9.246, 3.257, 17.715], [9.706, 3.255, 10.522], [1.863, 9.152, 7.023], [10.144, 7.732, 7.804], [6.03, 9.548, 5.313], [9.42, 3.087, 6.063], [0.948, 4.583, 7.017], [9.185, 1.55, 6.623], [3.348, 5.159, 8.201], [6.155, 6.58, 10.193], [7.209, 9.273, 7.649], [2.166, 7.961, 5.909], [7.78, 0.711, 11.499], [9.98, 8.778, 9.071], [7.11, 2.954, 12.502], [1.078, 0.036, 7.385], [4.611, 9.432, 7.492], [5.838, 8.989, 8.447], [5.655, 7.423, 8.835], [3.49, 9.173, 19.105], [5.577, 4.281, 15.307], [1.706, 4.349, 23.764], [0.585, 7.244, 12.568], [6.059, 7.779, 20.018], [4.145, 0.84, 23.814], [1.619, 9.648, 19.648], [0.678, 0.837, 20.211], [1.741, 2.602, 21.808], [5.299, 2.813, 17.885], [1.705, 0.849, 23.761], [6.958, 7.843, 23.765], [7.824, 2.95, 14.979], [5.583, 4.343, 22.291], [0.335, 4.345, 22.289], [8.251, 6.092, 23.389], [3.434, 2.911, 19.652], [5.568, 9.609, 19.215], [5.881, 5.968, 17.98], [4.737, 10.056, 15.484], [9.829, 7.376, 14.929], [4.148, 4.342, 23.815], [5.582, 0.841, 22.292], [9.396, 0.845, 23.817], [4.626, 1.644, 14.972], [1.743, 9.593, 21.807], [9.851, 0.547, 15.79], [9.399, 4.344, 23.814], [1.85, 4.216, 18.153], [0.57, 7.964, 20.123], [9.714, 2.596, 21.999], [0.956, 9.519, 17.724], [0.741, 6.548, 17.229], [8.249, 9.592, 23.39], [9.719, 9.597, 22.001], [4.466, 2.592, 22.001], [6.161, 2.508, 16.042], [5.906, 4.439, 20.141], [6.993, 6.094, 21.806], [9.717, 6.094, 21.995], [6.918, 0.397, 15.58], [7.122, 6.051, 19.606], [5.185, 0.896, 20.059], [0.792, 6.115, 19.28], [8.248, 2.594, 23.392], [4.468, 9.591, 21.999], [6.994, 9.588, 21.808], [6.958, 4.346, 23.762], [1.707, 7.842, 23.758], [1.464, 2.665, 19.577], [1.744, 6.09, 21.802], [9.125, 6.789, 16.768], [2.704, 6.581, 19.021], [4.468, 6.091, 21.998], [0.332, 0.847, 22.291], [0.454, 4.341, 20.214], [7.372, 0.045, 18.828], [8.466, 3.926, 19.0], [5.51, 6.227, 16.015], [1.544, 4.59, 16.221], [9.399, 7.842, 23.811], [8.958, 6.484, 18.832], [0.335, 7.843, 22.286], [5.586, 7.841, 22.292], [2.999, 6.091, 23.387], [2.998, 2.593, 23.39], [4.148, 7.841, 23.815], [8.273, 10.478, 17.03], [2.999, 9.59, 23.389], [6.991, 2.592, 21.809], [6.955, 0.842, 23.762], [1.272, 0.726, 16.615], [4.149, 1.582, 18.613], [4.756, 8.142, 16.285], [8.565, 1.288, 13.986], [6.953, 2.439, 19.508], [4.022, 4.824, 18.728], [2.018, 2.642, 15.511], [9.884, 4.371, 16.697], [2.728, 10.098, 15.737], [3.205, 2.361, 14.14], [7.972, 2.2, 17.358], [2.435, 1.167, 18.236], [2.681, 7.872, 17.195], [3.424, 5.673, 16.445], [4.965, 0.195, 17.504], [7.335, 4.739, 13.901], [9.735, 5.729, 10.911], [8.279, 8.554, 16.971], [7.573, 5.904, 15.898], [6.1, 6.749, 13.912], [10.492, 2.205, 17.992]]}, "structure_after_r2SCAN": {"cell_angstrom": [10.5, 10.5, 29.0], "elements": "O O O Si O Si Si Si O O O O O O Si O Si Si O O O O O O Si O Si O O Si Si Si O Si O O O Si Si O O O O O O O O Si O O O Si O Si O O O O O O Si O Si O Si O Si O Si O Si O O O O O O O Hf O O O O O O Hf Hf Hf O Hf O Hf O O Hf O O O O O O O O O O Hf O O Hf O O O O Hf O Hf Hf O O O O Hf O Hf O O Hf O O O Hf Hf O O Hf Hf Hf Hf O Hf Hf O O Hf Al O Sm Sm Sm O O O Al O O Sm O O Sm Sm O O O O", "tags": "10100011111111100111100011000101010111110011101110101110000000100111000011211211212212221111122212121121122211221111222221211221111121222221222111111111111111111111", "positions_angstrom": [[5.462, 7.47, 11.409], [4.009, 0.845, 5.78], [1.016, 1.479, 10.867], [4.506, 9.771, 5.894], [3.148, 3.468, 6.247], [2.521, 4.906, 6.843], [3.769, 4.929, 9.749], [8.718, 2.992, 9.202], [5.093, 9.326, 13.539], [1.135, 5.529, 14.37], [10.161, 2.294, 13.017], [9.758, 9.644, 12.02], [2.927, 5.754, 10.936], [9.331, 5.594, 12.967], [6.819, 2.112, 11.094], [4.399, 2.02, 8.14], [7.486, 9.611, 6.086], [4.616, 1.038, 9.533], [2.799, 1.314, 12.768], [3.22, 0.477, 10.098], [7.369, 8.814, 12.333], [7.993, 0.663, 5.945], [10.472, 0.589, 6.329], [8.596, 8.468, 5.672], [5.909, 8.131, 12.86], [7.696, 6.277, 10.413], [9.773, 7.464, 6.227], [3.448, 8.718, 5.183], [9.188, 4.302, 8.357], [2.303, 0.63, 11.437], [3.411, 1.947, 6.842], [10.469, 6.451, 13.832], [0.634, 7.739, 5.338], [0.238, 2.66, 11.627], [2.069, 1.305, 7.5], [1.86, 9.579, 11.754], [3.32, 3.921, 13.124], [8.263, 9.666, 11.323], [2.681, 4.301, 11.738], [7.225, 2.898, 9.707], [2.666, 6.396, 6.135], [0.243, 10.16, 8.725], [8.558, 9.092, 9.806], [3.292, 3.498, 10.388], [1.05, 4.105, 11.652], [9.349, 5.873, 6.155], [5.668, 10.236, 9.485], [0.557, 8.695, 11.736], [0.294, 7.972, 10.232], [8.902, 1.745, 8.223], [5.286, 1.801, 10.788], [9.834, 4.478, 6.868], [5.338, 5.198, 9.959], [9.218, 3.296, 17.548], [9.62, 3.212, 10.523], [1.863, 9.152, 7.023], [10.144, 7.732, 7.804], [6.03, 9.548, 5.313], [9.42, 3.087, 6.063], [0.948, 4.583, 7.017], [9.185, 1.55, 6.623], [3.348, 5.159, 8.201], [6.126, 6.602, 10.21], [7.209, 9.273, 7.649], [2.166, 7.961, 5.909], [7.774, 0.723, 11.306], [9.984, 8.78, 9.064], [7.127, 2.948, 12.376], [1.078, 0.036, 7.385], [4.611, 9.432, 7.492], [5.838, 8.989, 8.447], [5.655, 7.423, 8.835], [3.407, 9.245, 19.032], [5.511, 4.34, 15.254], [1.657, 4.413, 23.693], [0.588, 7.303, 12.523], [5.985, 7.832, 19.944], [4.096, 0.904, 23.743], [1.532, 9.696, 19.6], [0.606, 0.894, 20.122], [1.692, 2.666, 21.736], [5.255, 2.859, 17.805], [1.656, 0.913, 23.689], [6.909, 7.907, 23.694], [7.731, 2.978, 14.866], [5.534, 4.407, 22.22], [0.286, 4.41, 22.217], [8.202, 6.156, 23.317], [3.377, 2.946, 19.59], [5.465, 9.66, 19.155], [5.89, 6.066, 17.892], [4.684, 10.126, 15.435], [9.833, 7.448, 14.865], [4.099, 4.406, 23.744], [5.534, 0.905, 22.221], [9.347, 0.909, 23.745], [4.594, 1.704, 14.871], [1.694, 9.658, 21.735], [9.796, 0.567, 15.704], [9.35, 4.408, 23.743], [1.778, 4.261, 18.076], [0.47, 8.035, 20.049], [9.665, 2.661, 21.927], [0.855, 9.611, 17.655], [0.65, 6.55, 17.138], [8.2, 9.656, 23.319], [9.67, 9.661, 21.93], [4.417, 2.656, 21.93], [6.099, 2.567, 15.976], [5.908, 4.521, 20.066], [6.944, 6.158, 21.734], [9.668, 6.158, 21.924], [6.84, 0.402, 15.546], [7.085, 6.136, 19.558], [5.11, 0.94, 19.981], [0.677, 6.178, 19.222], [8.199, 2.658, 23.32], [4.419, 9.655, 21.927], [6.945, 9.652, 21.736], [6.909, 4.41, 23.69], [1.658, 7.906, 23.687], [1.412, 2.717, 19.51], [1.695, 6.154, 21.731], [9.062, 6.822, 16.686], [2.57, 6.685, 18.959], [4.419, 6.156, 21.927], [0.283, 0.911, 22.22], [0.397, 4.394, 20.137], [7.287, 0.062, 18.72], [8.464, 4.019, 18.806], [5.46, 6.293, 15.958], [1.51, 4.64, 16.167], [9.35, 7.906, 23.74], [8.915, 6.571, 18.746], [0.286, 7.907, 22.215], [5.537, 7.905, 22.22], [2.95, 6.155, 23.316], [2.949, 2.657, 23.318], [4.099, 7.905, 23.744], [8.227, 10.496, 16.971], [2.95, 9.654, 23.318], [6.942, 2.656, 21.737], [6.906, 0.906, 23.69], [1.208, 0.798, 16.552], [4.095, 1.643, 18.54], [4.728, 8.216, 16.18], [8.486, 1.234, 13.909], [6.972, 2.467, 19.44], [3.97, 4.937, 18.718], [1.984, 2.699, 15.438], [9.855, 4.372, 16.494], [2.668, 10.184, 15.641], [3.163, 2.424, 14.099], [7.951, 2.227, 17.219], [2.386, 1.244, 18.141], [2.573, 7.972, 17.072], [3.39, 5.73, 16.386], [4.874, 0.255, 17.429], [7.265, 4.814, 13.77], [9.799, 5.759, 10.87], [8.215, 8.581, 16.843], [7.537, 5.954, 15.782], [6.012, 6.864, 13.862], [10.456, 2.245, 17.871]]}, "notes_on_the_results": {"known_limit": "Where our DFT code holds a lanthanide's 4f shell in the core, it uses pslibrary's PAW files with an added f projector. That projector was set by agreement with VASP, so a repeat in VASP isn't wholly independent. "}, "run_times": ["melt and quench of 2 cells with the learned potential PET-MAD, 64 runs (164 atoms): 2,030 to 4,439 s each on 4 vCPUs (AMD EPYC, Intel Xeon).", "r²SCAN relaxation in our DFT code, 128 runs (164 atoms): 111 to 1,265 s each on 16 vCPUs (AMD EPYC, Intel Xeon).", "HSE06 single point in our DFT code, 4 runs (164 atoms): 467 to 897 s each on 16 vCPUs (AMD EPYC, Intel Xeon)."]}